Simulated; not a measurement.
{"formula": "V6NiIr5", "space_group": "P2/m", "property": "electric field gradients and quadrupole couplings", "method": {"name": "r²SCAN", "program": "our DFT code", "known_error": "These runs use our DFT code's usual PAW data, as the ground state did."}, "notes": ["The gradients are for atoms at rest. Vzz is the tensor's principal value of largest size. A coupling is the size of eQVzz/h, for the isotope's tabulated quadrupole moment Q (Stone, IAEA, INDC(NDS)-0833, 2021). A site's number counts its element's sites in the structure's order.", "Spin–orbit coupling is left out, which can move the gradients at and beside Ir. In our tests it moved some heavy elements' by next to nothing, and Bi's in Bi₂Se₃ by over half.", "The gradients are those of the magnetic state, whose order, uneven filling of the orbitals or slight distortion can give a site a gradient or an asymmetry that the structure's symmetry forbids. Where it makes a site's atoms differ, the largest is given. An NQR line leaves out the hyperfine field of that order, which would split it.", "The remaining notes are on the crystal's structure and ground state.", "r²SCAN can give a metal moments that are too large, or that the real one lacks, and can choose the wrong order."], "caution": "Some of these results are doubtful; see the notes after them.", "structure": {"cell": {"a": 4.534, "b": 5.456, "c": 6.523, "beta": 92.81}, "sites": [["V", "2i", 0, 0.2473, 0], ["V", "4o", 0.3393, 0.2474, 0.6658], ["Ni", "1d", 0.5, 0, 0], ["Ir", "1e", 0.5, 0.5, 0], ["Ir", "2m", 0.1645, 0, 0.3252], ["Ir", "2n", 0.1674, 0.5, 0.3339]], "relaxed_in": "r²SCAN", "starting_structure": "a calculated one from the Alexandria database"}, "values": {"sites": {"V1": {"Vzz_1e21_V_per_m2": -2.4, "asymmetry": 0.74, "isotope": "51V", "quadrupole_coupling_size_MHz": 3.01, "highest_NQR_line_MHz": 0.608}, "V2": {"Vzz_1e21_V_per_m2": 1.46, "asymmetry": 0.6, "isotope": "51V", "quadrupole_coupling_size_MHz": 1.83, "highest_NQR_line_MHz": 0.378}, "Ni": {"Vzz_1e21_V_per_m2": 1.31, "asymmetry": 0.52, "isotope": "61Ni", "quadrupole_coupling_size_MHz": 5.14, "highest_NQR_line_MHz": 2.68}, "Ir1": {"Vzz_1e21_V_per_m2": -17.0, "asymmetry": 0.21, "Vzz_axis": "towards a neighbouring Ir", "isotope": "191Ir", "quadrupole_coupling_size_MHz": 336, "highest_NQR_line_MHz": 169}, "Ir2": {"Vzz_1e21_V_per_m2": -8.49, "asymmetry": 0.19, "Vzz_axis": "along b (towards a neighbouring Ir)", "isotope": "191Ir", "quadrupole_coupling_size_MHz": 167, "highest_NQR_line_MHz": 84.3}, "Ir3": {"Vzz_1e21_V_per_m2": 13.4, "asymmetry": 0.22, "Vzz_axis": "at 46° to its shortest bond (to V)", "isotope": "191Ir", "quadrupole_coupling_size_MHz": 265, "highest_NQR_line_MHz": 134}}}, "ground_state": {"method": "r²SCAN", "program": "our DFT code", "energy_above_hull_meV_per_atom": 54, "magnetic_order": "antiferromagnetic"}, "notes_on_the_results": {"notes": ["At Ir2, a coarser mesh of k-points changes the gradient by 5%.", "By Löwdin's projections in our DFT code, Ir1's d orbitals hold 7.97 electrons, and dxy + dx²−y² − (dxz + dyz)/2 − dz² is +0.01, with z along the axis of Vzz; Ir2's d orbitals hold 7.95 electrons, and dxy + dx²−y² − (dxz + dyz)/2 − dz² is 0.00, with z along the axis of Vzz; Ir3's d orbitals hold 7.95 electrons, and dxy + dx²−y² − (dxz + dyz)/2 − dz² is −0.03, with z along the axis of Vzz. These counts move charge from anions to cations, so they compare only between sites with like neighbours, and to about 0.03 electron. A positive imbalance makes Vzz more positive, but uneven p orbitals, which aren't counted, often outweigh it.", "The gradient at Ir1, Ir2 and Ir3 is less sure than the known error says.", "The gradient at Ni is less sure than the known error says. In our repeats of gradients over 0.3 × 10²¹ V/m² that passed our other checks, our DFT code's and VASP's sizes differed by over a quarter at 17 of 48 sites of Ni, against 4% of the sites of most other elements.", "At V1, V2 and Ni, a coarser mesh of k-points may change the gradient by up to a quarter, or by 0.04 × 10²¹ V/m² where it is small."]}, "run_times": {"this_property": ["Our DFT code, r²SCAN single point with electric field gradients (24 atoms, 560 k-points, spin-polarised): 6.5 min on 16 vCPUs (Intel Xeon).", "Our DFT code, r²SCAN single point with electric field gradients on a coarser k-mesh as a check (24 atoms, 288 k-points, spin-polarised): 2.5 min on 16 vCPUs (Intel Xeon).", "Our DFT code, r²SCAN single point (24 atoms, 288 k-points, spin-polarised): 2.8 min on 16 vCPUs (AMD EPYC).", "Together these used 3.2 vCPU-hours."]}}